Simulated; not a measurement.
{"formula": "ScZr2AlN", "space_group": "P4/mmm", "property": "plasma frequency and Fermi velocity", "method": {"name": "r²SCAN", "program": "The DFT code and BoltzTraP2 26.3.1", "known_error": "In our tests on 28 metals, its plasma frequencies missed the measured ones by 13% in the median and were mostly too high, most of all in the magnets Fe and FeSn, at 1.7 and 2.6 times the measured."}, "notes": ["BoltzTraP2 interpolated the bands from 231 irreducible k-points. The sums over the Fermi surface are at 300 K, without spin–orbit coupling. The plasma frequency is Drude's, unscreened. All electrons are taken to have one mean free path λ, which isn't calculated. Correlations that make electrons heavier are left out."], "structure": {"cell": {"a": 4.464, "c": 4.362}, "sites": [["Sc", "1a", 0, 0, 0], ["Zr", "2e", 0, 0.5, 0.5], ["Al", "1c", 0.5, 0.5, 0], ["N", "1b", 0, 0, 0.5]], "relaxed_in": "r²SCAN", "starting_structure": "a calculated one from the Alexandria database"}, "values": {"plasma_frequency_eV": 3.72, "rms_fermi_velocity_1e5_m_per_s": 3.83, "resistivity_times_mean_free_path_1e-16_ohm_m2": 14.8, "lowest_plasma_frequency_eV": 3.58, "highest_plasma_frequency_eV": 3.98, "resistivity_times_mean_free_path_along_best_axis_1e-16_ohm_m2": 13.1, "resistivity_times_mean_free_path_along_worst_axis_1e-16_ohm_m2": 15.8}, "ground_state": {"method": "r²SCAN", "program": "dft", "energy_above_hull_meV_per_atom": 80, "magnetic_order": "none"}, "notes_on_the_results": {"notes": ["The plasma frequency is 3.58 eV in the ab plane and 3.98 along c, with a root mean square of 3.72. On their own k-mesh, these sums have 0.63 states per eV and atom at the Fermi level.", "The resistivity times λ is 15.8 × 10⁻¹⁶ Ω m² in the ab plane and 13.1 along c, with a harmonic mean of 14.8."]}, "run_times": {"this_property": ["r²SCAN single point with band energies, 3 runs (5 atoms, 490 k-points): from 8 s (bands at 100 k-points) to 10 s (bands at 320 k-points) on 4 vCPUs (AMD EPYC), summing to 28 s.", "BoltzTraP2, band interpolation and Boltzmann transport, 2 runs (5 atoms, 3 bands): 4 s (100 irreducible k-points) and 4 s (231 irreducible k-points) on 4 vCPUs (AMD EPYC).", "Together these used 2.4 vCPU-minutes."]}}